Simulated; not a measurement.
{"formula": "Ca2Ga2Al", "space_group": "C2/m", "property": "electric field gradients and quadrupole couplings", "method": {"name": "r²SCAN", "program": "dft", "known_error": "In our tests on 74 crystals, 83 quadrupole couplings of various elements lay typically 10% from the measured ones, and within 25% four times in five, though small ones can be far off."}, "notes": ["The gradients are for atoms at rest. Vzz is the tensor's principal value of largest size. A coupling is the size of eQVzz/h, for the isotope's tabulated quadrupole moment Q (Stone, IAEA, INDC(NDS)-0833, 2021). A site's number counts its element's sites in the structure's order."], "caution": "Some of these results are doubtful; see the notes after them.", "values": {"sites": {"Ca1": {"Vzz_1e21_V_per_m2": 1.91, "asymmetry": 0.18, "isotope": "43Ca", "quadrupole_coupling_size_MHz": 1.88, "highest_NQR_line_MHz": 0.402}, "Ca2": {"Vzz_1e21_V_per_m2": 1.1, "asymmetry": 0.84, "isotope": "43Ca", "quadrupole_coupling_size_MHz": 1.08, "highest_NQR_line_MHz": 0.215}, "Ga1": {"Vzz_1e21_V_per_m2": 3.84, "asymmetry": 0.34, "isotope": "69Ga", "quadrupole_coupling_size_MHz": 15.9, "highest_NQR_line_MHz": 8.08}, "Ga2": {"Vzz_1e21_V_per_m2": -2.71, "asymmetry": 0.0, "isotope": "69Ga", "quadrupole_coupling_size_MHz": 11.2, "highest_NQR_line_MHz": 5.6}, "Al": {"Vzz_1e21_V_per_m2": 0.98, "asymmetry": 0.8, "Vzz_axis": "along c", "isotope": "27Al", "quadrupole_coupling_size_MHz": 3.47, "highest_NQR_line_MHz": 0.948}}}, "structure": {"cell": {"a": 11.083, "b": 4.414, "c": 10.876, "beta": 118.63}, "sites": [["Ca", "4i", 0.0009, 0, 0.3268], ["Ca", "4i", 0.1878, 0, 0.1057], ["Ga", "4i", 0.3631, 0, 0.4427], ["Ga", "4i", 0.4842, 0, 0.1135], ["Al", "4i", 0.281, 0, 0.6442]], "relaxed_in": "r²SCAN", "starting_structure": "a calculated one from the Alexandria database"}, "ground_state": {"method": "r²SCAN", "program": "dft", "energy_above_hull_meV_per_atom": 4, "magnetic_order": "none"}, "notes_on_the_results": {"notes": ["By Löwdin's projections, Al's p orbital along the axis of Vzz holds 0.70 electrons, and the two across it 0.75 each on average. These counts move charge from anions to cations, so they compare only between sites with like neighbours, and to about 0.03 electron. In our tests an imbalance of under 0.2 electron followed the gradient poorly.", "At Ca1, Ca2, Ga1 and Ga2, a coarser mesh of k-points may change the gradient by up to a quarter, or by 0.04 × 10²¹ V/m² where it is small.", "Where the asymmetry is near 1, Vzz's sign and axis say little."]}, "run_times": {"this_property": ["r²SCAN single point with electric field gradients, 2 runs (10 atoms): 24 s (960 k-points) and 39 s (1,920 k-points) on 16 vCPUs (AMD EPYC).", "r²SCAN single point (10 atoms, 450 k-points): 15 s on 16 vCPUs (AMD EPYC).", "Together these used 21 vCPU-minutes."]}}